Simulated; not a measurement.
{"formula": "GaAl3N4", "space_group": "Pm", "property": "point defect", "of": {"defect": "Al on Ga's site"}, "method": {"name": "r²SCAN supercell at one k-point, searched from several starting structures in PBEsol, corrected for its size, and set against HSE06's band edges", "program": "VASP 6.6.1, with our DFT code for the band edges and the permittivity, and pydefect 0.10.1 for the correction", "known_error": "This sort of defect wasn't checked systematically, but donors' levels deeper than 0.1 eV were 0.4 eV from measured ones on average, and anion vacancies' 0.6 eV; formation energies were 0.5 eV off for Schottky and Frenkel pairs, nearly all in halides, and a like calculation of neutral oxygen vacancies was 0.8 eV off."}, "notes": ["Charges from +2 to −2 were calculated, in a supercell of 64 atoms whose images lie 9.7 Å apart. There, at one mean-value k-point, away from Γ, VASP relaxed 13 defect structures with PBEsol, and then, with r²SCAN, the best at each charge that the defect held. A relaxation stops, often at its first step in the second functional, once it is predicted to gain under 4 meV more in the first or 8 meV in the second, and that gain is counted. One that runs out of steps may have up to 50 meV left. The size correction (after Kumagai and Oba) uses a static permittivity of 8.1 to 9.4 by axis.", "An electron that might trap itself beside it wasn't sought. Only the nearest neighbours are listed, so longer bonds may be left out. HSE06 often makes so wide a gap too narrow, by a few tenths of an eV or, in the widest, by over 2 eV, so levels may lie further from one edge or both than is given, and one just inside the true gap may be missed. The edges' error also passes into the formation energies of charged states, and of those with a shallow or localised carrier.", "The remaining notes are on the crystal's structure and ground state.", "The gap in r²SCAN is typically 20 to 30% too narrow, by our tests."], "caution": "Some of these results are doubtful; see the notes after them.", "structure": {"cell": {"a": 5.038, "b": 3.125, "c": 5.411, "beta": 90.04}, "sites": [["Ga", "1a", 0, 0, 0], ["Al", "1a", 0.4985, 0, 0.3346], ["Al", "1b", 0.4988, 0.5, 0.8313], ["Al", "1b", 0.9992, 0.5, 0.4989], ["N", "1a", 0.3888, 0, 0.9999], ["N", "1a", 0.8761, 0, 0.3403], ["N", "1b", 0.3768, 0.5, 0.4991], ["N", "1b", 0.8741, 0.5, 0.8255]], "relaxed_in": "r²SCAN", "starting_structure": "a calculated one from the Materials Project"}, "values": {"host_band_gap_eV": 4.93, "stable_charges": [0], "transition_levels": [], "formation_energy_with_fermi_level_at_valence_band_top_eV": {"0": -0.1}, "formation_energy_with_fermi_level_in_mid_gap_eV": -0.1, "growth_for_these_energies": {"favours_the_defect": "most", "chemical_potentials_from_elements_at_0_K_eV": {"Al": -1.96, "Ga": 0.0}, "in_equilibrium_with": ["solid AlN from the Materials Project"]}}, "ground_state": {"method": "r²SCAN", "program": "our DFT code", "energy_above_hull_meV_per_atom": 4, "magnetic_order": "none"}, "notes_on_the_results": {"notes": ["Aligned by the mean electrostatic potential, HSE06's valence-band top lies 0.64 eV below r²SCAN's, and its conduction-band bottom 0.13 eV above r²SCAN's, whose gap is 4.16 eV with the supercell's settings. Unless it is said below, a deep level stays put while those edges move, so its depth changes by that edge's shift.", "The defect is neutral at every Fermi level, with no level in the gap.", "At a charge of 0, it has 4 N at 1.87 to 1.90 Å, where Ga had 4 N at 1.93 to 1.96 Å.", "These energies put the crystal 4 meV per atom above its competing phases of other formulas, which is within the functional's error, so it is taken as level with them, which narrows the chemical potentials' range or fixes them.", "With the Fermi level at the valence-band top, the formation energy is 1.49 eV at a charge of +2. By these runs that charge is never stable, and in a larger cell the defect may not keep it.", "N₂ is taken as no richer than at 1000 K and 1 bar, and all else is at 0 K. When neutral it costs about nothing, so it mixes freely with the host.", "Another form of this crystal is 3 meV per atom lower, so this one may be unstable to a distortion that this supercell can't hold."]}, "run_times": {"this_property": ["Our DFT code, r²SCAN single point (8 atoms, 108 k-points): 5 s on 4 vCPUs (AMD EPYC 9R45).", "Our DFT code, HSE06 single point with band energies (8 atoms, 72 k-points, bands at 2 k-points): 32 s on 16 vCPUs (Intel Xeon).", "Our DFT code, r²SCAN single point with band energies (8 atoms, 216 k-points, bands at 4 k-points): 9 s on 4 vCPUs (Intel Xeon Platinum 8375C).", "Our DFT code, r²SCAN DFPT Γ-point phonons, permittivity and Born charges with their ground state (8 atoms, 108 k-points, further k-points of its own for the field's response): 11 s on 16 vCPUs (Intel Xeon).", "pydefect, finite-size charge corrections, 14 runs: 2 to 3 s each on 4 vCPUs (Intel Xeon), summing to 29 s.", "Its runs, timed or not, include those on the perfect crystal, and any on an element, but not those behind its hull of competing phases."]}}